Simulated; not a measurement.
{"formula": "SiH4Te", "space_group": "Amm2", "property": "band gap", "method": {"name": "HSE06, without phonons or spin–orbit coupling, but for the values that name the coupling", "program": "dft", "known_error": "In our tests on 150 semiconductors to which it gave 1 to 4 eV, HSE06 missed the measured gap by 0.3 eV on average, and was up to about 1 eV too narrow in ionic ones."}, "notes": ["The change that spin–orbit coupling makes to the gap is from HSE06 made self-consistent with it.", "Coordinates of k are in the reciprocal axes of the conventional cell."], "structure": {"cell": {"a": 3.817, "b": 7.362, "c": 7.828}, "sites": [["Si", "2a", 0, 0, 0], ["H", "4d", 0, 0.1655, 0.1079], ["H", "4e", 0.5, 0.0508, 0.337], ["Te", "2b", 0.5, 0, 0.7922]], "relaxed_in": "r²SCAN+rVV10", "starting_structure": "a calculated one from the Alexandria database"}, "values": {"band_gap_eV": 3.26, "gap_type": "indirect, but nearly direct", "valence_top_at": "zone-boundary point k = (0, 0, 1)", "conduction_bottom_at": "zone-boundary point k = (0.5, 0, 0)", "least_direct_gap_eV": 3.28, "least_direct_gap_at": "zone-boundary point k = (0, 0, 1)", "band_gap_with_spin_orbit_eV": 3.22, "least_direct_gap_with_spin_orbit_eV": 3.24}, "ground_state": {"method": "r²SCAN+rVV10", "program": "dft", "energy_above_hull_meV_per_atom": 31, "band_gap_eV": 2.66, "band_gap_with_spin_orbit_eV": 2.63, "magnetic_order": "none"}, "notes_on_the_results": {"notes": ["The remaining notes are on the crystal's structure and ground state.", "The crystal's relaxation began in space group Cm with 6 atoms in the primitive cell, and ended within 0.03 Å of the higher symmetry of space group Amm2."]}, "run_times": {"this_property": ["HSE06 single point with band energies, 2 runs (6 atoms): 6 s (36 k-points, bands at 1 k-point) and 9 s (90 k-points, bands at 5 k-points) on 16 vCPUs (Intel Xeon).", "HSE06+SOC single point with band energies (6 atoms, 36 k-points, bands at 1 k-point): 23 s on 16 vCPUs (Intel Xeon).", "Together these used 10 vCPU-minutes."]}}